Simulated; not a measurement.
{"formula": "Li3La2PuSe6", "space_group": "C2/m", "property": "effective masses", "method": {"name": "r²SCAN+rVV10 without spin–orbit coupling or phonons, as the bare bands' conductivity masses, averaged over each edge's carriers at 300 K", "program": "The DFT code and BoltzTraP2 26.3.1"}, "notes": ["A carrier's mass is the harmonic mean over directions.", "The distance to the next band is the least at one k-point, among the states within 0.1 eV of the edge.", "A density-of-states mass is that of one band with both spins which would hold as many carriers.", "The moments are held in their order, which a real crystal may have lost at 300 K. Another order, even of nearly the same energy, can halve or double a heavy mass.", "Values are capped at 50 mₑ. A heavier mass is only rough, and the interpolation's noise can make it far too light.", "In reality an actinide's 5f bands are much changed by spin–orbit coupling and by correlation, which are left out, so the figures for any edge that is made of them are only a rough guide.", "Coordinates of k are in the reciprocal axes of the conventional cell.", "The remaining notes are on the crystal's structure and ground state.", "A partly filled 5f shell has several states in r²SCAN, and a calculation can end in one that is up to 0.1 eV per atom above the lowest, with another gap and another ranking of the magnetic orders.", "r²SCAN puts the filled 5f levels of plutonium too high and the empty ones too low, so the real gap may be much wider than r²SCAN's.", "With spin–orbit coupling a gap in r²SCAN+rVV10 is usually too narrow, so it needn't be nearer the real one than the gap without.", "r²SCAN+rVV10 can choose the wrong magnetic order, or give one to a crystal that really has none."], "caution": "Some of these results are doubtful; see the notes after them.", "structure": {"cell": {"a": 7.354, "b": 12.723, "c": 6.875, "beta": 110.61}, "sites": [["Li", "2a", 0, 0, 0], ["Li", "4g", 0, 0.3402, 0], ["La", "4h", 0, 0.1672, 0.5], ["Pu", "2d", 0, 0.5, 0.5], ["Se", "4i", 0.2587, 0, 0.759], ["Se", "8j", 0.2493, 0.3372, 0.761]], "relaxed_in": "r²SCAN+rVV10", "starting_structure": "a calculated one from the Alexandria database"}, "values": {"electron_mass_mₑ": 13, "electron_masses_by_direction_mₑ": {"along b": 8.1, "at 4° from [10−1]": 11, "along [101]": 42}, "electron_density_of_states_mass_mₑ": 12, "effective_density_of_conduction_states_at_300_K_per_cm3": 1e+21, "conduction_bottom_at": "near k = (0.15, 0.72, −0.39)", "distance_to_the_next_conduction_band_of_its_spin_eV": 0.0, "distance_to_the_conduction_bottom_of_the_other_spin_eV": 0.48, "hole_mass_mₑ": 41, "hole_masses_by_direction_mₑ": {"along c": 22, "normal to the bc plane": 47, "along b": "over 50"}, "hole_density_of_states_mass_mₑ": 9.1, "effective_density_of_valence_states_at_300_K_per_cm3": 6.9e+20, "valence_top_at": "zone-boundary point k = (0, 1, 0)", "distance_to_the_next_valence_band_of_its_spin_eV": 0.09, "distance_to_the_valence_top_of_the_other_spin_eV": 0.88}, "ground_state": {"method": "r²SCAN+rVV10", "program": "dft", "energy_above_hull_meV_per_atom": 33, "magnetic_order": "ferromagnetic", "kind_of_order_is_decided_in_this_method": false}, "notes_on_the_results": {"notes": ["Holes, whose edge lies at the zone-boundary point k = (0, 1, 0): 22.4 mₑ along c, 46.7 normal to the bc plane and 150 along b, with a harmonic mean of 41.3. Their density-of-states mass, that of one band with both spins which would hold as many carriers as all their valleys do, is 9.07 mₑ. At the edge's own wavevector, the next band of its spin lies 0.21 eV lower. Among the states within 0.1 eV of the edge, that vertical distance falls to about 0.09 eV. The other spin's edge lies about 0.88 eV lower.", "HSE06 puts the conduction bottom at zone-boundary point k = (0, 1, 0), so the electrons' masses may differ from these.", "HSE06 puts the valence top at Γ, so the holes' masses may differ from these.", "The gap of these bands, 0.93 eV, is well under HSE06's, 2.11, so their edges may be other states than the real ones, or have other shapes.", "The remaining notes are on the crystal's structure and ground state.", "The ground state's moments on plutonium are the spins alone, without the orbital moments that spin–orbit coupling brings. The real moments on plutonium, and their order, may be quite different, or they may vanish.", "The magnetic order is undecided, since the lowest states are too close to rank with confidence.", "The gap depends on the order: in r²SCAN+rVV10 and on the same k-points, another state, with opposed spins and no net moment, has a gap that is 0.05 eV wider."], "on_the_method": {"known_error": "We have no test on magnets or on bands as narrow as its electrons' and holes', whose masses depend strongly on the functional, and whose real carriers often hop as small polarons."}}, "run_times": {"this_property": ["r²SCAN+rVV10 single point with band energies, 6 runs (12 atoms, 150 k-points, spin-polarised): from 38 s (bands at 1 k-point) to 3.1 min (bands at 320 k-points) on 16 vCPUs, summing to 11 min.", "BoltzTraP2, band interpolation and Boltzmann transport (12 atoms, 8 bands, 356 irreducible k-points): 8 s on 4 vCPUs (Intel Xeon).", "Together these used 3.0 vCPU-hours."]}}